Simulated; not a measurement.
{"formula": "PdPt", "space_group": "Pmmn", "property": "plasma frequency and Fermi velocity", "method": {"name": "r²SCAN", "program": "The DFT code and BoltzTraP2 26.3.1", "known_error": "In our tests on 28 metals, its plasma frequencies missed the measured ones by 13% in the median and were mostly too high, most of all in the magnets Fe and FeSn, at 1.7 and 2.6 times the measured."}, "notes": ["BoltzTraP2 interpolated the bands from 3672 irreducible k-points. The sums over the Fermi surface are at 300 K, without spin–orbit coupling. The plasma frequency is Drude's, unscreened. All electrons are taken to have one mean free path λ, which isn't calculated. Correlations that make electrons heavier are left out.", "These are the figures of the magnetic order that is given, and can change much with that order."], "caution": "The crystal's structure or ground state is in some doubt; see the notes after the results.", "values": {"plasma_frequency_eV": 6.51, "rms_fermi_velocity_1e5_m_per_s": 4.2, "resistivity_times_mean_free_path_1e-16_ohm_m2": 6.11, "lowest_plasma_frequency_eV": 6.31, "highest_plasma_frequency_eV": 6.71, "resistivity_times_mean_free_path_along_best_axis_1e-16_ohm_m2": 5.7, "resistivity_times_mean_free_path_along_worst_axis_1e-16_ohm_m2": 6.48, "spin_polarisation_of_current_percent": 3}, "structure": {"origin_choice": 2, "cell": {"a": 2.773, "b": 3.933, "c": 5.548}, "sites": [["Pd", "2a", 0.25, 0.25, 0.1251], ["Pt", "2a", 0.25, 0.25, 0.6237]], "relaxed_in": "r²SCAN", "starting_structure": "a calculated one from the Alexandria database"}, "ground_state": {"method": "r²SCAN", "program": "dft", "energy_above_hull_meV_per_atom": 15, "magnetic_order": "ferromagnetic"}, "notes_on_the_results": {"notes": ["The plasma frequency is 6.71 eV along a, 6.49 along c and 6.31 along b, with a root mean square of 6.51.", "The resistivity times λ is 5.70 × 10⁻¹⁶ Ω m² along a, 6.21 along c and 6.48 along b, with a harmonic mean of 6.11.", "The mean plasma frequency is 4.66 eV for the majority spin and 4.54 eV for the minority spin, which add in squares. In these sums the two spins have 0.44 and 0.95 states per eV and atom, with root-mean-square velocities of 5.35 and 3.55 × 10⁵ m/s. With one relaxation time, the current's spin polarisation is 3%, in favour of the majority spin.", "The remaining notes are on the crystal's structure and ground state.", "The crystal lies 15 meV per atom above another structure of this formula, one from the Materials Project in space group R-3m.", "DFT often gives a metal weak moments that the real one lacks, so this one's may not be real.", "The moments vanish in a run with spin–orbit coupling, so the magnetic order that is given may exist only without it."]}, "run_times": {"this_property": ["r²SCAN single point with band energies, 12 runs (4 atoms, 3,510 k-points, spin-polarised): from 9 s (bands at 210 k-points) to 39 s (bands at 320 k-points) on 16 vCPUs, summing to 3.9 min.", "BoltzTraP2, band interpolation and Boltzmann transport, 3 runs (4 atoms): from 31 s (20 bands, 531 irreducible k-points) to 48 s (20 bands, 1,350 irreducible k-points) on 4 vCPUs (Intel Xeon), summing to 1.9 min.", "BoltzTraP2, band interpolation and Boltzmann transport (4 atoms, 20 bands, 3,672 irreducible k-points): 75 s on 32 vCPUs (AMD EPYC).", "Together these used 1.8 vCPU-hours."]}}